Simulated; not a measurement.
{"formula": "Cs2Pu3O8(TeO3)2", "space_group": "P-1", "property": "band gap", "method": {"name": "HSE06, without phonons or spin–orbit coupling", "program": "dft", "known_error": "We have no test on such magnets, and in our tests on four magnetic dioxides of actinides HSE06 missed the measured gap by 0.3 eV on average."}, "notes": ["The least direct gap is taken within one spin.", "Spin–orbit coupling, which is left out, splits a partly filled f shell, and may change this gap markedly.", "Coordinates of k are in the reciprocal axes of the conventional cell.", "The remaining notes are on the crystal's structure and ground state.", "A partly filled 5f shell has several states in r²SCAN, and a calculation can end in one that is up to 0.1 eV per atom above the lowest, with another gap and another ranking of the magnetic orders.", "r²SCAN puts the filled 5f levels of plutonium too high and the empty ones too low, so the real gap may be much wider than r²SCAN's, as it was by 1.5 to 2 eV in our tests of three dioxides.", "r²SCAN can choose the wrong magnetic order, or give one to a crystal that really has none."], "caution": "The crystal's structure or ground state is in some doubt; see the notes after the results.", "structure": {"cell": {"a": 6.944, "b": 7.544, "c": 8.581, "alpha": 109.52, "beta": 99.58, "gamma": 99.7}, "sites": [["Cs", "2i", 0.2919, 0.6393, 0.19], ["Pu", "1a", 0, 0, 0], ["Pu", "2i", 0.398, 0.8218, 0.7763], ["Te", "2i", 0.1417, 0.3149, 0.4603], ["O", "2i", 0.0274, 0.7516, 0.7574], ["O", "2i", 0.049, 0.1774, 0.9076], ["O", "2i", 0.2079, 0.5817, 0.5075], ["O", "2i", 0.3176, 0.9865, 0.03], ["O", "2i", 0.3586, 0.2467, 0.3754], ["O", "2i", 0.3629, 0.0026, 0.6931], ["O", "2i", 0.4195, 0.6306, 0.8507]], "relaxed_in": "r²SCAN", "starting_structure": "a guess, made by putting other elements into another crystal's structure, and relaxing or resizing it with learned potentials"}, "values": {"band_gap_eV": 2.8, "gap_type": "indirect", "valence_top_at": "Γ", "conduction_bottom_at": "zone-boundary point k = (0.5, −0.5, 0.5)", "least_direct_gap_eV": 2.83, "least_direct_gap_at": "Γ", "band_gap_with_spin_orbit_eV": null}, "ground_state": {"method": "r²SCAN", "program": "dft", "energy_above_hull_meV_per_atom": 28, "band_gap_eV": 1.05, "band_gap_with_spin_orbit_eV": 0.99, "magnetic_order": "ferrimagnetic", "kind_of_order_is_decided_in_this_method": false}, "notes_on_the_results": {"notes": ["Both edges belong to the majority spin.", "HSE06 with spin–orbit coupling isn't set up here for magnets. The change that the coupling makes in r²SCAN would leave a gap of 2.74 eV, but what it does to this partly filled shell there needn't hold in HSE06.", "The remaining notes are on the crystal's structure and ground state.", "The ground state's moments on plutonium are the spins alone, without the orbital moments that spin–orbit coupling brings. The real moments on plutonium, and their order, may be quite different, or they may vanish.", "The magnetic order is undecided, since the runs disagree on how the lowest states rank."]}, "run_times": {"this_property": ["HSE06 single point with band energies, 2 runs (21 atoms, 3×3×3 k-mesh, bands at 9 k-points, spin-polarised): 2.7 to 4.0 h each on 16 vCPUs (Intel Xeon).", "PBEsol+U single point, with its SCF unconverged (21 atoms, 8 k-points, spin-polarised): 3.7 min on 4 vCPUs (Intel Xeon).", "PBEsol+U single point, 2 runs (21 atoms, 8 k-points, spin-polarised): 67 s to 12 min each on 4 vCPUs (Intel Xeon).", "PBEsol+U search for the lowest filling of the orbitals (21 atoms, 8 k-points, spin-polarised, light settings): 9.3 min on 4 vCPUs (Intel Xeon).", "Together these used 109 vCPU-hours."]}}